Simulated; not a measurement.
{"formula": "CsK2ScCl6", "space_group": "R3", "property": "relaxed structure and formation energy", "method": {"name": "r²SCAN+rVV10", "program": "dft"}, "notes": ["A learned potential took the relaxation's first steps, and DFT finished it. No distortion of lower symmetry was looked for, except any that an order of spins or orbitals brings, so the crystal may be unstable against one.", "The hull is built from a list of measured and predicted phases of these elements, in the same method. Most of those were relaxed by a learned potential and then loosely by DFT, which in a few left the potential's cell as it was.", "In our tests the cohesive energies of 22 transition metals missed by 0.4 eV per atom on average, and a compound carries its elements' errors in proportion.", "A label such as K1 counts that element's sites, in the structure's order.", "The formation energy is relative to bcc Cs, bcc K, hcp Sc (ferromagnetic in r²SCAN+rVV10, unlike the real metal; the moments lower that metal by about 40 meV per Sc atom) and Cl₂ molecules.", "The gap of a halide in r²SCAN+rVV10 is typically 25 to 35% too narrow, by our tests."], "structure": {"cell": {"a": 7.633, "c": 19.649}, "sites": [["Cs", "3a", 0, 0, 0], ["K", "3a", 0, 0, 0.2017], ["K", "3a", 0, 0, 0.7224], ["Sc", "3a", 0, 0, 0.5174], ["Cl", "9b", 0.0676, 0.3844, 0.1143], ["Cl", "9b", 0.0859, 0.6878, 0.2627]], "relaxed_in": "r²SCAN+rVV10", "before_relaxation": {"source": "a calculated one from the Alexandria database", "space_group": "R3", "cell": {"a": 7.749, "c": 20.324}, "sites": [["Cs", "3a", 0, 0, 0], ["K", "3a", 0, 0, 0.2043], ["K", "3a", 0, 0, 0.7196], ["Sc", "3a", 0, 0, 0.5156], ["Cl", "9b", 0.07, 0.3849, 0.1148], ["Cl", "9b", 0.0817, 0.6768, 0.259]]}}, "values": {"formation_energy_eV_per_atom": -2.392, "energy_above_hull_meV_per_atom": 69, "cohesive_energy_eV_per_atom": 3.86, "band_gap_eV": 4.65, "gap_is_direct": false, "least_direct_gap_eV": 4.68, "density_g_per_cm3": 2.36, "volume_Å3_per_atom": 33.04, "magnetic_order": "none", "dimensions_of_bonding": 3, "is_polar": true, "nearest_neighbours_Å": {"Sc–Cl": 2.5, "K–Cl": 3.02, "Cs–Cl": 3.29}, "neighbours": {"Cs": "6 Cl (3 at 3.29 and 3 at 3.52 Å) [CsCl₆ octahedron, angles 84 to 103°]", "K1": "6 Cl (3 at 3.02 and 3 at 3.21 Å)", "K2": "6 Cl (3 at 3.11 and 3 at 3.17 Å)", "Sc": "6 Cl (3 at 2.50 and 3 at 2.51 Å) [ScCl₆ octahedron, angles 86 to 95°]", "Cl1": "1 Sc at 2.50 Å, 2 K at 3.11 and 3.21 Å and 1 Cs at 3.52 Å", "Cl2": "1 Sc at 2.51 Å, 2 K at 3.02 and 3.17 Å and 1 Cs at 3.29 Å"}, "shortest_distances_of_other_pairs_Å": {"Cs–K": 3.96}, "lowest_mixture_of_other_formulas": [{"formula": "K3ScCl6", "space_group": "P2_1/c", "share_of_atoms": 0.5, "formation_energy_eV_per_atom": -2.438, "structure_is_from": "the Materials Project"}, {"formula": "Cs2KScCl6", "space_group": "Fm-3m", "share_of_atoms": 0.5, "formation_energy_eV_per_atom": -2.483, "structure_is_from": "the Materials Project"}], "energy_above_that_mixture_meV_per_atom": 69}, "notes_on_the_results": {"notes": ["Another structure of this formula, one from the Materials Project in space group Fm-3m, lies 110 meV per atom above the crystal.", "No moments survive from a start with parallel spins.", "The band gap is indirect, from the zone-boundary point k = (0.5, 0, 0.5) to Γ. The least direct gap lies at the zone-boundary point k = (0.5, 0, 0.5). Here k is in the reciprocal axes of the conventional cell."], "on_the_method": {"known_error": "On compounds with a large volume per atom in our tests, it missed measured formation enthalpies by 0.06 eV per atom and volumes by 1.7% on average. Its competing phases and elements may have used any of our builds. Put on one zero, their energies agreed within 0.13 meV per atom in nine of ten, but about one magnetic run in fifty ended in another state."}}, "run_times": {"relaxation_and_ground_state": ["The learned potential PET-MAD, first guess at the structure, which DFT may not use (10 atoms): 14 s on 4 vCPUs (AMD EPYC).", "r²SCAN+rVV10 single point, 2 runs (10 atoms): 14 s (3×3×3 k-mesh, spin-polarised) and 18 s (5×5×5 k-mesh) on 4 vCPUs (Intel Xeon).", "r²SCAN+rVV10 relaxation (10 atoms, 3×3×3 k-mesh, 5 steps): 23 s on 4 vCPUs (Intel Xeon).", "r²SCAN+rVV10 single point with band energies, 2 runs (10 atoms, 3×3×3 k-mesh): 8 s (bands at 60 k-points) and 10 s (bands at 51 k-points) on 16 vCPUs (AMD EPYC).", "r²SCAN+rVV10 single point with band energies (10 atoms, 3×3×3 k-mesh, bands at 30 k-points): 28 s on 4 vCPUs (Intel Xeon).", "Together these used 11 vCPU-minutes."]}}